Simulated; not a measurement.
{"material": "amorphous SiO₂/largely crystalline HfO₂ with an oxide layer of 50% La and 50% Lu, at 3.6×10¹⁴ cations/cm²", "family": "thinner and thicker dipole layers between amorphous silica and largely crystalline hafnia", "design": {"dopant": "Lu", "codopant": "La", "share": 50, "cations": 4}, "added_cations_1e14_per_cm2": {"La": 1.81, "Lu": 1.81}, "method": "Learned potentials made this structure. NEP89 quenched the two films, and PET-MAD relaxed them, and then, with every mass set to 25 u, melted the middle of the stack at 5000 K, held it at 3200 K for 4.5 ps, cooled it to 1400 K in 9 ps and then to 100 K, and relaxed it. r²SCAN at 500 eV (PAW, Γ point, dipole correction) then relaxed it for up to 12 steps, towards 0.12 eV/Å. Atoms tagged 0 stayed where the potentials put them, and those tagged 2 moved as one body. The undoped stacks' and crystalline oxides' values were calculated beforehand in the DFT code, with the same PAW files. A threshold shift is the vacuum step of a blank, which is the same stack with a layer of HfO₂, less this stack's. The blank's layer has as many cations as this one. What HSE06 adds to the blank is taken from a blank with eight. No cell was tested for whether bonds still join the silica to the hafnia.", "check_against_measurements": "At this dose the method failed its check. With La, Al and Y, mean shifts from the blank were 0.165 V off, where predicting no shift gives 0.166, though the three came out in the measured order. From the stack with no layer, which wasn't the check's zero, they were 0.05 V off. The measured values were interpolated or scaled from other doses, and the other elements and quantities are unchecked at this one. Measured with La alone, in other stacks: −55 mV for each 10¹⁴/cm² (Suarez-Segovia et al., IEEE Electron Device Letters), and −0.35 V from a cap of unknown dose (Sato et al., VLSI Symposium 2008). No measured shift was compared for Lu.", "limits": "There is no silicon channel, gate metal or fixed charge, and the layer was put at the interface by hand. The potentials have no explicit long-range electrostatics. PET-MAD's energies favour large dipoles more than r²SCAN's do, so it probably exaggerates differences between layers. The slab's free faces can set its gap. The melt's height is fixed by an assumed volume for each oxide, which the added thickness mostly repeats.", "note": "This is one small glass. Its step scatters from glass to glass by 0.6 to 1.2 V, depending on the layer, so only the mean of many is a prediction. A state's shares are as the DFT code divides it among the atoms, and another division would give other shares.", "zero_of_the_shifts": "The blank only adds HfO₂ to HfO₂, which should shift nothing, yet its vacuum step lies 0.21 ± 0.05 V from that of the stack with no layer, for an unknown cause. So the zero of these shifts is unsure by about that much, and those from the blank were mostly more negative than the measured ones.", "threshold_shift_of_all_cells_V": {"mean": -0.319, "standard_error": 0.07, "cells": 128, "mean_from_the_stack_with_no_layer": -0.106}, "r2SCAN": {"vacuum_step_hafnia_less_silica_eV": -1.299, "slab_gap_eV": 4.406, "highest_filled_state_shares": {"O": 0.9, "Si": 0.02, "Hf": 0.01, "Lu": 0.07, "La": 0.0}, "lowest_empty_state_shares": {"O": 0.43, "Si": 0.01, "Hf": 0.27, "Lu": 0.03, "La": 0.26}, "threshold_shift_V": -0.244, "largest_force_left_eV_per_angstrom": 0.099, "dopants": {"La": {"effective_coordination_number": 4.33, "oxygen_bond_angstrom": 2.415, "share_of_its_oxygens_on_Si": 0.73, "share_of_its_oxygens_on_Hf": 0.36}, "Lu": {"effective_coordination_number": 4.93, "oxygen_bond_angstrom": 2.18, "share_of_its_oxygens_on_Si": 0.88, "share_of_its_oxygens_on_Hf": 0.12}}, "Si_O_Si_bridges": 41, "oxygens_on_one_Si": 14, "O_O_bonds": 0}, "structure_from_the_learned_potentials": {"cell_angstrom": [10.5, 10.5, 28.0], "elements": "O Si Si Si O O O Si O O O O O O O Si O O Si Si O O Si O O Si O O Si O Si O Si O Si O O O Si O O O O O Si Si O O O Si O O O O Si O O Si O O O O O Si O Si O Si Si Si O O O O O Hf O Hf O O Hf Hf Hf Hf Hf O O O Hf O O O O Hf O Hf O O O O O O O O O O O O O Hf O Hf Hf O Hf Hf O O O O Hf Hf O O O Hf O O Hf O Hf Hf Hf O O O Hf O O O O Hf O O Lu O O O O La La O O Lu", "tags": "1110101001101010110001001000111010000111111011110110101010000101001110101111211111112121212222212212122212221221222111112111222111222211221221211111111111", "positions_angstrom": [[0.738, 8.514, 14.975], [6.269, 9.717, 10.316], [2.074, 7.027, 11.85], [6.634, 8.382, 7.459], [6.148, 3.128, 10.917], [3.826, 2.789, 8.774], [10.054, 0.224, 11.381], [9.465, 2.589, 8.227], [0.504, 2.255, 7.763], [10.268, 7.88, 17.296], [1.561, 7.028, 10.267], [0.215, 10.23, 7.72], [5.233, 8.736, 11.056], [9.564, 5.928, 6.039], [5.557, 0.682, 10.328], [0.152, 10.073, 6.085], [0.526, 2.81, 11.798], [6.616, 5.692, 11.278], [8.408, 1.641, 5.79], [4.251, 2.934, 7.234], [5.741, 6.997, 7.461], [5.2, 1.453, 12.941], [5.97, 5.375, 7.382], [7.142, 5.053, 6.318], [6.19, 7.444, 13.11], [5.689, 0.572, 6.052], [8.088, 7.968, 6.916], [10.138, 7.206, 8.35], [0.85, 1.193, 11.451], [3.683, 6.974, 12.067], [5.886, 4.625, 10.337], [8.391, 1.663, 7.425], [3.273, 3.595, 10.049], [6.766, 9.087, 8.901], [2.854, 0.858, 6.098], [1.548, 0.157, 5.426], [4.211, 0.313, 5.382], [1.423, 1.023, 9.921], [10.476, 6.879, 9.912], [6.477, 4.843, 13.787], [4.258, 4.869, 10.274], [7.633, 9.847, 11.175], [1.722, 3.99, 9.903], [4.683, 4.481, 6.935], [10.026, 8.847, 15.952], [4.798, 8.07, 12.476], [4.303, 9.127, 13.599], [9.607, 2.776, 9.826], [3.076, 2.492, 6.173], [7.02, 6.024, 12.824], [10.069, 5.332, 10.385], [6.43, 4.784, 8.818], [9.664, 8.002, 10.849], [9.149, 4.119, 7.83], [5.872, 4.759, 15.291], [2.651, 0.53, 7.708], [1.501, 8.426, 12.471], [9.586, 7.378, 6.816], [9.504, 0.503, 5.391], [8.792, 3.213, 5.391], [6.974, 1.133, 5.201], [3.652, 2.57, 11.288], [6.045, 9.573, 6.546], [5.208, 1.874, 11.393], [5.433, 1.809, 7.089], [8.686, 4.574, 6.336], [8.559, 6.172, 13.081], [9.143, 9.417, 11.582], [0.202, 3.822, 10.523], [1.196, 0.878, 8.342], [1.28, 5.897, 12.681], [10.424, 8.464, 5.919], [8.454, 2.643, 19.104], [3.19, 2.525, 17.202], [1.399, 2.62, 19.035], [8.359, 6.533, 17.365], [10.144, 1.251, 20.984], [3.127, 3.929, 18.663], [4.81, 7.9, 19.096], [8.307, 5.149, 18.8], [4.901, 1.235, 17.557], [10.138, 3.872, 18.628], [10.122, 9.326, 18.781], [6.578, 9.134, 18.587], [6.644, 5.03, 22.372], [1.34, 5.11, 19.103], [4.896, 8.982, 22.737], [4.93, 10.406, 19.043], [4.896, 7.614, 21.266], [2.919, 5.3, 17.144], [3.14, 3.78, 20.786], [6.644, 6.498, 20.978], [10.148, 3.779, 20.789], [10.144, 5.028, 22.375], [3.142, 1.25, 20.981], [8.422, 1.298, 17.077], [4.891, 3.733, 22.737], [1.397, 8.979, 22.738], [3.279, 0.019, 17.094], [10.143, 6.498, 20.982], [10.175, 10.288, 16.701], [1.396, 3.732, 22.749], [1.393, 0.921, 22.799], [8.394, 0.925, 22.798], [1.326, 10.416, 18.716], [8.391, 6.177, 22.796], [6.651, 3.777, 20.789], [4.895, 0.923, 22.791], [4.891, 2.618, 19.139], [4.895, 2.364, 21.265], [6.652, 9.027, 20.783], [1.542, 1.309, 17.145], [1.394, 7.613, 21.263], [1.393, 6.175, 22.796], [8.395, 7.616, 21.264], [1.369, 6.465, 17.682], [6.669, 2.335, 17.281], [1.38, 7.892, 19.194], [10.175, 2.408, 17.117], [2.984, 7.826, 17.199], [10.144, 10.276, 22.369], [3.132, 9.246, 18.674], [6.268, 10.269, 16.856], [4.95, 3.432, 15.308], [3.146, 6.499, 20.982], [6.647, 10.279, 22.368], [10.146, 9.028, 20.782], [8.365, 10.363, 18.575], [6.699, 3.87, 18.605], [8.419, 7.852, 19.059], [1.394, 2.366, 21.273], [8.396, 2.368, 21.27], [3.143, 10.275, 22.368], [8.399, 3.733, 22.747], [8.166, 0.882, 15.206], [8.603, 8.184, 15.573], [3.143, 5.028, 22.373], [6.648, 1.25, 20.978], [5.0, 5.074, 18.597], [4.896, 6.175, 22.799], [8.398, 8.982, 22.739], [4.627, 6.612, 17.33], [3.144, 9.027, 20.781], [10.188, 5.383, 17.094], [10.247, 7.265, 13.392], [6.55, 7.526, 17.301], [9.041, 9.089, 13.144], [4.984, 6.106, 15.475], [1.975, 1.172, 15.154], [3.326, 2.606, 13.924], [6.968, 9.772, 14.428], [1.938, 0.784, 12.545], [7.013, 4.928, 16.55], [2.27, 9.765, 13.957]]}, "structure_after_r2SCAN": {"cell_angstrom": [10.5, 10.5, 28.0], "elements": "O Si Si Si O O O Si O O O O O O O Si O O Si Si O O Si O O Si O O Si O Si O Si O Si O O O Si O O O O O Si Si O O O Si O O O O Si O O Si O O O O O Si O Si O Si Si Si O O O O O Hf O Hf O O Hf Hf Hf Hf Hf O O O Hf O O O O Hf O Hf O O O O O O O O O O O O O Hf O Hf Hf O Hf Hf O O O O Hf Hf O O O Hf O O Hf O Hf Hf Hf O O O Hf O O O O Hf O O Lu O O O O La La O O Lu", "tags": "1110101001101010110001001000111010000111111011110110101010000101001110101111211111112121212222212212122212221221222111112111222111222211221221211111111111", "positions_angstrom": [[0.627, 8.215, 14.98], [6.248, 9.615, 10.344], [2.036, 6.89, 11.802], [6.634, 8.382, 7.459], [6.106, 2.994, 10.846], [3.826, 2.789, 8.774], [10.037, 0.098, 11.375], [9.465, 2.589, 8.227], [0.504, 2.255, 7.763], [10.129, 7.518, 17.286], [1.543, 6.941, 10.223], [0.215, 10.23, 7.72], [5.268, 8.569, 11.082], [9.564, 5.928, 6.039], [5.482, 0.545, 10.346], [0.152, 10.073, 6.085], [0.504, 2.691, 11.806], [6.635, 5.523, 11.308], [8.408, 1.641, 5.79], [4.251, 2.934, 7.234], [5.741, 6.997, 7.461], [5.131, 1.347, 12.92], [5.97, 5.375, 7.382], [7.142, 5.053, 6.318], [6.095, 7.206, 13.163], [5.689, 0.572, 6.052], [8.088, 7.968, 6.916], [10.138, 7.206, 8.35], [0.826, 1.078, 11.454], [3.638, 6.821, 12.039], [5.878, 4.52, 10.322], [8.391, 1.663, 7.425], [3.259, 3.539, 10.069], [6.766, 9.087, 8.901], [2.854, 0.858, 6.098], [1.548, 0.157, 5.426], [4.211, 0.313, 5.382], [1.402, 0.963, 9.926], [10.454, 6.796, 9.893], [6.352, 4.577, 13.78], [4.255, 4.798, 10.308], [7.606, 9.748, 11.213], [1.707, 3.926, 9.94], [4.683, 4.481, 6.935], [9.905, 8.514, 15.967], [4.759, 7.894, 12.473], [4.243, 8.958, 13.584], [9.588, 2.727, 9.828], [3.076, 2.492, 6.173], [6.938, 5.791, 12.881], [10.046, 5.254, 10.373], [6.43, 4.784, 8.818], [9.622, 7.871, 10.87], [9.149, 4.119, 7.83], [5.75, 4.448, 15.287], [2.651, 0.53, 7.708], [1.457, 8.266, 12.454], [9.586, 7.378, 6.816], [9.504, 0.503, 5.391], [8.792, 3.213, 5.391], [6.974, 1.133, 5.201], [3.605, 2.47, 11.272], [6.045, 9.573, 6.546], [5.153, 1.769, 11.379], [5.433, 1.809, 7.089], [8.686, 4.574, 6.336], [8.469, 5.941, 13.202], [9.116, 9.301, 11.598], [0.19, 3.744, 10.552], [1.196, 0.878, 8.342], [1.234, 5.737, 12.592], [10.424, 8.464, 5.919], [8.297, 2.261, 19.126], [3.052, 2.158, 17.238], [1.244, 2.235, 19.064], [8.201, 6.158, 17.388], [9.978, 0.859, 21.007], [2.974, 3.549, 18.692], [4.651, 7.512, 19.117], [8.138, 4.771, 18.819], [4.746, 0.858, 17.588], [9.98, 3.503, 18.657], [9.975, 8.942, 18.805], [6.426, 8.759, 18.604], [6.478, 4.638, 22.396], [1.184, 4.73, 19.135], [4.729, 8.59, 22.76], [4.772, 10.021, 19.064], [4.729, 7.222, 21.29], [2.765, 4.925, 17.183], [2.973, 3.388, 20.81], [6.477, 6.106, 21.001], [9.981, 3.387, 20.813], [9.977, 4.636, 22.398], [2.976, 0.858, 21.004], [8.273, 0.951, 17.138], [4.725, 3.341, 22.76], [1.23, 8.587, 22.762], [3.124, -0.36, 17.106], [9.977, 6.106, 21.005], [10.044, 9.943, 16.736], [1.23, 3.34, 22.772], [1.227, 0.529, 22.822], [8.227, 0.533, 22.821], [1.178, 10.035, 18.738], [8.224, 5.785, 22.819], [6.485, 3.385, 20.812], [4.729, 0.531, 22.814], [4.728, 2.233, 19.173], [4.728, 1.972, 21.289], [6.485, 8.635, 20.807], [1.395, 0.947, 17.17], [1.227, 7.221, 21.287], [1.226, 5.783, 22.82], [8.228, 7.224, 21.288], [1.213, 6.084, 17.715], [6.506, 1.976, 17.32], [1.212, 7.505, 19.218], [10.028, 2.056, 17.159], [2.827, 7.45, 17.228], [9.978, 9.884, 22.393], [2.972, 8.866, 18.692], [6.133, 9.907, 16.884], [4.846, 3.115, 15.323], [2.979, 6.107, 21.005], [6.48, 9.887, 22.392], [9.98, 8.636, 20.806], [8.216, 9.977, 18.606], [6.535, 3.497, 18.642], [8.279, 7.466, 19.076], [1.227, 1.974, 21.296], [8.23, 1.976, 21.294], [2.977, 9.883, 22.392], [8.233, 3.341, 22.771], [8.042, 0.601, 15.261], [8.468, 7.911, 15.563], [2.976, 4.636, 22.396], [6.481, 0.858, 21.002], [4.847, 4.692, 18.615], [4.729, 5.784, 22.822], [8.231, 8.59, 22.763], [4.472, 6.234, 17.355], [2.977, 8.635, 20.805], [10.032, 5.013, 17.14], [10.163, 7.06, 13.324], [6.401, 7.155, 17.33], [9.022, 8.923, 13.149], [4.824, 5.771, 15.484], [1.856, 0.89, 15.186], [3.213, 2.39, 13.914], [6.883, 9.512, 14.43], [1.893, 0.619, 12.556], [6.877, 4.59, 16.546], [2.173, 9.54, 13.979]]}, "run_times": ["melt and quench of 2 cells with the learned potential PET-MAD, 64 runs (154 atoms): 2,233 to 4,545 s each on 4 vCPUs (AMD EPYC, Intel Xeon).", "r²SCAN relaxation, 128 runs (154 atoms): 103 to 852 s each on 16 vCPUs (AMD EPYC, Intel Xeon).", "HSE06 single point, 4 runs (154 atoms): 422 to 694 s each on 16 vCPUs (AMD EPYC)."]}